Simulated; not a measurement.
{"formula": "ScMgRhAu", "space_group": "F-43m", "property": "Bader charges", "method": {"name": "r²SCAN, with Bader's analysis of the density", "program": "our DFT code", "known_error": "In our tests on over 100 crystals, our DFT code's and VASP's mean charges of an element differed by 0.01 e in the median, and by about 0.3 e at most, in perchlorates, where our DFT code's match a calculation with all the electrons."}, "notes": ["A Bader charge is not an oxidation state: in a salt it's usually smaller, and in an alloy it also counts how the atoms share the space.", "Our own script averages the atoms' charges, and gives any maximum of the density on a bond between two like atoms of a non-metal or metalloid to those atoms.", "Electrons between the atoms, as in an electride, count as an atom's unless the density has a maximum there.", "The values leave out spin–orbit coupling."], "structure": {"cell": {"a": 6.474}, "sites": [["Sc", "4a", 0, 0, 0], ["Mg", "4b", 0.5, 0.5, 0.5], ["Rh", "4c", 0.25, 0.25, 0.25], ["Au", "4d", 0.75, 0.75, 0.75]], "relaxed_in": "r²SCAN", "starting_structure": "a calculated one from the Alexandria database"}, "values": {"mean_charges_e": {"Sc": 1.64, "Mg": 1.59, "Rh": -1.5, "Au": -1.72}, "mean_basin_volumes_Å3": {"Sc": 10.2, "Mg": 5.5, "Rh": 24.9, "Au": 27.2}}, "ground_state": {"method": "r²SCAN", "program": "our DFT code", "energy_above_hull_meV_per_atom": 92, "magnetic_order": "none"}, "run_times": {"this_property": ["Our DFT code, r²SCAN single point with Bader charges (4 atoms, 15×15×15 k-mesh): 18 s on 4 vCPUs (Intel Xeon)."]}}